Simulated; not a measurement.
{"formula": "YPO4", "space_group": "P2_1/c", "property": "band gap under pressure", "method": {"name": "r²SCAN, from cells of slightly less and more volume with the shape and atoms relaxed, at 0 K", "program": "dft", "known_error": "In our tests of r²SCAN on nine mostly stiff crystals without moments, the gap's dE/d ln V was on average 1.0 eV from the measured one and its dE/dP 7 meV per GPa, though a soft crystal's error per GPa can be many times that."}, "notes": ["The remaining notes are on the crystal's structure and ground state.", "The gap in r²SCAN is typically 20 to 30% too narrow, by our tests."], "structure": {"cell": {"a": 6.292, "b": 6.777, "c": 7.912, "beta": 126.18}, "sites": [["Y", "4e", 0.1887, 0.1522, 0.2816], ["P", "4e", 0.311, 0.6603, 0.1981], ["O", "4e", 0.1208, 0.6616, 0.6144], ["O", "4e", 0.1807, -0.0014, 0.7475], ["O", "4e", 0.3447, 0.5993, 0.028], ["O", "4e", 0.4054, 0.2085, 0.1178]], "relaxed_in": "r²SCAN", "starting_structure": "a calculated one from the Materials Cloud three-dimensional crystals database, as copied in the data set Massive Atomic Diversity"}, "values": {"gap_slope_with_pressure_meV_per_GPa": 28.8, "gap_slope_with_log_volume_eV": -3.91, "least_direct_gap_slope_with_log_volume_eV": -4.29, "hydrostatic_bulk_modulus_GPa": 136}, "measured": ["Measured on YPO4 (zircon, I41/amd): bulk modulus 149 GPa (300 K, synchrotron powder XRD).", "Measured on YPO4 (zircon, I41/amd): bulk modulus 132 GPa (ultrasound)."], "ground_state": {"method": "r²SCAN", "program": "dft", "energy_above_hull_meV_per_atom": 38, "band_gap_eV": 6.4, "magnetic_order": "none"}, "notes_on_the_results": {"notes": ["With 2% less and more volume (steps of 0.02 in ln V), and the shape and atoms relaxed, the pressure changes by +2.84 and −2.58 GPa, which is a bulk modulus of 136 GPa. Each 1% of volume changes a by 0.30%, b by 0.32% and c by 0.28%, and the angles too.", "The r²SCAN gap changes by +78 meV when squeezed and by −79 meV when stretched, so dE/d ln V is −3.91 eV and dE/dP is 28.8 meV per GPa.", "The least direct gap changes by +87 meV when squeezed and by −84 meV when stretched, so its dE/d ln V is −4.29 eV and its dE/dP is 31.6 meV per GPa.", "The remaining notes are on the crystal's structure and ground state.", "The crystal lies 38 meV per atom above another structure of this formula, a measured one (COD 1530427) in space group I4_1/amd."]}, "run_times": {"this_property": ["r²SCAN relaxation in a fixed cell, 9 runs (24 atoms, 144 k-points): from 16 s (2 steps) to 28 s (5 steps) on 16 vCPUs (AMD EPYC), summing to 3.4 min.", "r²SCAN single point with band energies, 3 runs (24 atoms, 36 k-points, bands at 59 k-points): 10 to 11 s each on 16 vCPUs (AMD EPYC), summing to 31 s.", "Together these used 62 vCPU-minutes."]}}